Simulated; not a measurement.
{"formula": "LaPdCuIn", "space_group": "R3m", "property": "Bader charges", "method": {"name": "r²SCAN, with Bader's analysis of the density", "program": "our DFT code", "known_error": "In our tests on over 100 crystals, our DFT code's and VASP's mean charges of an element differed by 0.01 e in the median, and by about 0.3 e at most, in perchlorates, where our DFT code's match a calculation with all the electrons."}, "notes": ["A Bader charge is not an oxidation state: in a salt it's usually smaller, and in an alloy it also counts how the atoms share the space.", "Our own script averages the atoms' charges, and gives any maximum of the density on a bond between two like atoms of a non-metal or metalloid to those atoms.", "Electrons between the atoms, as in an electride, count as an atom's unless the density has a maximum there."], "values": {"mean_charges_e": {"La": 1.49, "Pd": -1.03, "Cu": -0.48, "In": 0.02}, "mean_basin_volumes_Å3": {"La": 23.0, "Pd": 23.6, "Cu": 18.3, "In": 22.6}}, "structure": {"cell": {"a": 4.617, "c": 14.227}, "sites": [["La", "3a", 0, 0, 0], ["Pd", "3a", 0, 0, 0.2097], ["Cu", "3a", 0, 0, 0.7952], ["In", "3a", 0, 0, 0.4936]], "relaxed_in": "r²SCAN", "starting_structure": "a calculated one from the Alexandria database"}, "ground_state": {"method": "r²SCAN", "program": "our DFT code", "energy_above_hull_meV_per_atom": 112, "magnetic_order": "none"}, "run_times": {"this_property": ["Our DFT code, r²SCAN single point with Bader charges (4 atoms, 2,700 k-points): 84 s on 4 vCPUs (Intel Xeon)."]}}